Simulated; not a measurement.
{"formula": "Cd0.629Zn0.371Te", "space_group": "F-43m", "property": "random alloy", "of": {"alloy": "Cd1-xZnxTe", "x": 0.371}, "method": {"name": "r²SCAN+rVV10 on a special quasirandom cell of 70 atoms, at 0 K and without the entropy of mixing; the gap is HSE06's without spin–orbit coupling, self-consistent on one k-point, plus what a dense mesh adds in the end members, and with degenerate band edges averaged", "program": "The DFT code, and icet 4.0 for the arrangement", "known_error": "In our tests on 14 alloys of tetrahedral semiconductors, the gap (with spin–orbit coupling, where that was calculated) was on average 0.2 eV narrower than the measured one (mostly at low temperature); outside the nitrides the bowing was on average 0.1 eV off, and usually too small; and six alloys' interaction parameters lay on average 0.03 eV from those fitted to phase diagrams, usually above."}, "notes": ["The gap with spin–orbit coupling is HSE06's, less the 0.26 eV that the coupling takes from the end members' gaps in r²SCAN+rVV10, in proportion.", "The distances are means over each shared site's 4 nearest atoms.", "The formation energy is relative to hcp Cd, hcp Zn and trigonal Te.", "Our list of phases has no other structure of this formula, so none was compared."], "values": {"band_gap_eV": 1.79, "band_gap_with_spin_orbit_eV": 1.53, "gap_type": "direct", "valence_top_at": "Γ", "conduction_bottom_at": "Γ", "bowing_at_this_x_eV": 0.27, "end_members_gaps_in_this_structure_eV": {"CdTe": 1.57, "ZnTe": 2.32}, "mixing_energy_meV_per_atom": 8.2, "interaction_parameter_eV_per_shared_site": 0.07, "formation_energy_eV_per_atom": -0.515, "density_g_per_cm3": 5.77, "volume_Å3_per_atom": 32.02, "volume_above_vegards_law_percent": -0.3, "mean_nearest_neighbour_distances_Å": {"Cd–Te": 2.81, "Zn–Te": 2.65}}, "structure": {"cell": {"a": 6.351}, "sites": [[{"Cd": 0.629, "Zn": 0.371}, "4a", 0, 0, 0], ["Te", "4c", 0.25, 0.25, 0.25]], "relaxed_in": "r²SCAN+rVV10", "starting_structure": "one between the relaxed CdTe and ZnTe, both begun in the structure of CdTe, which is a measured one from the Crystallography Open Database"}, "ground_state": {"method": "r²SCAN+rVV10", "program": "dft", "energy_above_hull_meV_per_atom": 8}, "notes_on_the_results": {"notes": ["The structure is the supercell's average, in CdTe's symmetry, and the atoms lie up to 0.29 Å from its sites. A learned potential took the relaxation's first steps, and DFT finished it."]}, "run_times": {"this_property": ["r²SCAN+rVV10 single point, 7 runs (2 atoms): from 3 s (8×8×8 k-mesh) to 13 s (5×5×5 k-mesh) on 4 vCPUs, summing to 52 s.", "r²SCAN+rVV10 relaxation, 2 runs (2 atoms): 12 s (5×5×5 k-mesh, 5 steps) and 14 s (6×6×6 k-mesh, 4 steps) on 4 vCPUs (Intel Xeon).", "r²SCAN+rVV10 relaxation (70 atoms, 2×2×2 k-mesh, 4 steps): 9.5 min on 16 vCPUs (AMD EPYC).", "r²SCAN+rVV10 single point with band energies, 6 runs (2 atoms): from 2 s (5×5×5 k-mesh, bands at 2 k-points) to 11 s (35 k-points, bands at 5 k-points) on 4 vCPUs, summing to 34 s.", "r²SCAN+rVV10 single point with band energies (70 atoms, 1 k-point, bands at 5 k-points): 3.9 min on 16 vCPUs (AMD EPYC).", "r²SCAN+rVV10+SOC single point with band energies, 4 runs (2 atoms): from 8 s (35 k-points, bands at 5 k-points) to 15 s (5×5×5 k-mesh, bands at 6 k-points) on 4 vCPUs, summing to 49 s.", "The learned potential PET-MAD, first guess at the structure, which DFT may not use (2 atoms): 9 s on 4 vCPUs (Intel Xeon).", "The learned potential PET-MAD, relaxations of the shaken end members, with the choice of their supercell (70 atoms): 24 s on 4 vCPUs (Intel Xeon).", "HSE06 single point with band energies, 4 runs (2 atoms, bands at 5 k-points): from 10 s (6×6×6 k-mesh) to 15 s (35 k-points) on 16 vCPUs, summing to 48 s.", "icet and the learned potential PET-MAD, search for a special quasirandom structure, and its relaxation to start DFT from (70 atoms): 17 s on 4 vCPUs (AMD EPYC).", "HSE06 single point with unfolded bands (70 atoms, 1 k-point, bands at 2 k-points): 11 min on 32 vCPUs (AMD EPYC).", "Together these used 9.6 vCPU-hours.", "Of these, the runs added for a random alloy's supercell used 9.6 vCPU-hours.", "Its runs, timed or not, include those on its pure end members."]}}